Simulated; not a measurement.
{"formula": "Ag4AuZn4", "space_group": "I4/mmm", "property": "Bader charges", "method": {"name": "r²SCAN, with Bader's analysis of the density", "program": "our DFT code", "known_error": "In our tests on over 100 crystals, our DFT code's and VASP's mean charges of an element differed by 0.01 e in the median, and by about 0.3 e at most, in perchlorates, where our DFT code's match a calculation with all the electrons."}, "notes": ["A Bader charge is not an oxidation state: in a salt it's usually smaller, and in an alloy it also counts how the atoms share the space.", "Our own script averages the atoms' charges, and gives any maximum of the density on a bond between two like atoms of a non-metal or metalloid to those atoms.", "Electrons between the atoms, as in an electride, count as an atom's unless the density has a maximum there.", "The values leave out spin–orbit coupling."], "structure": {"cell": {"a": 8.278, "c": 4.174}, "sites": [["Ag", "8h", 0.3294, 0.3294, 0], ["Au", "2a", 0, 0, 0], ["Zn", "8i", 0.3376, 0, 0]], "relaxed_in": "r²SCAN", "starting_structure": "a calculated one from the Alexandria database"}, "values": {"mean_charges_e": {"Ag": -0.1, "Au": -0.53, "Zn": 0.23}, "mean_basin_volumes_Å3": {"Ag": 16.9, "Au": 20.1, "Zn": 13.8}}, "ground_state": {"method": "r²SCAN", "program": "our DFT code", "energy_above_hull_meV_per_atom": 49, "magnetic_order": "none"}, "notes_on_the_results": {"notes": ["The remaining notes are on the crystal's structure and ground state.", "Another structure of this formula, one from Alexandria in space group I4/mmm too but with its atoms arranged differently, lies 22 meV per atom below the crystal."]}, "run_times": {"this_property": ["Our DFT code, r²SCAN single point with Bader charges (9 atoms, 648 k-points): 44 s on 4 vCPUs (Intel Xeon)."]}}